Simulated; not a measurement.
{"material": "amorphous Hf₂Si₂O₅N₂", "defect": "F in place of O", "method": "These results are calculated by density functional theory, in the hybrid HSE06 unless a key names another functional. The film is modelled by 6 periodic cells, with no surface, which were chosen from 12 for a low energy, a wide gap and few dangling bonds. First the learned potential PET-MAD-S 1.6 quenched them from the melt at about 70 K/ps, with springs to keep hot anions from pairing. r²SCAN then aged each by keeping whichever of over 100 local disturbances lowered it, and r²SCAN+rVV10 relaxed it to zero stress. Plain r²SCAN then relaxed its atoms once more. Each site is a random O atom of a cell. The film only relaxes about the defect, and isn't melted or annealed with it, so an impurity that was there during growth may be bonded otherwise. Our plane-wave PAW DFT code relaxed each charge at fixed volume and spin, first in r²SCAN (500 eV) from distorted starts and from the neighbouring charges' structures, and then in HSE06 (450 eV) from the best of those, at Γ. Spin–orbit coupling and zero-point motion are left out. Charged cells have Kumagai and Oba's correction, and vertical levels that of Gake et al., both in our own code, with the film's dielectric constants from perturbation theory in r²SCAN, at Γ in one to three of its cells.", "known_error": "In our tests, mostly on vacancies, H and main-group guests in oxides and nitrides, a site's thermodynamic level in HSE06 moved by 0.05 eV in VASP at the same structures (root mean square), by 0.2 in a cell four times as large, and by 0.2 with 60% more starts, which moved a mean of six sites by 0.1. Most hardly moved, and a few by 1 eV or more. Those starts moved HSE06's vertical levels by 0.4 eV, and formation energies in both HSE06 and r²SCAN by 0.2, apart from two sites in Si₃N₄. Where we compared them, HSE06's gaps of such cells lay from about 1.5 eV under measured ones (SiO₂ and AlN) to about 1 over (Nb₂O₅), so whether a level near an edge is in a real film's gap isn't settled.", "check_against_measurements": "We found no measured level of an identified defect in an amorphous nitride. In HSE06, eleven vertical levels in amorphous oxides were 0.9 eV from measured absorption, photoemission and detrapping energies (root mean square), which misses our bar of 0.6, though an absorption also has the attraction that these leave out. The error in a change was 1.2 eV, against 2.1 for predicting none. HSE06's thermodynamic levels in two silicate glasses failed against redox potentials in melts: under 80% of pairs were in order, and changes were worse than predicting none. A melt compensates each charge and these cells don't, and the errors follow the defect's charge, by about 1 eV for each unit.", "warnings": [], "definitions": "A level is the Fermi level at which two relaxed charges are equal in energy, whatever barrier lies between them. A vertical level keeps the atoms of its first charge, and has no attraction between electron and hole. Each method's edges are its own highest filled and lowest empty levels of the same cell with nothing added. They can be tail states, and they and the film's own traps can lie on the miscoordinated atoms that a fast quench leaves. U is the level at which a charge gains an electron less that at which it loses one. It is given only at sites where every carrier is on or beside the defect, so its mean needn't be the difference of the mean levels. A carrier counts as spread if under about half of it lies in a sphere of 15 atoms' volume. So small a cell can't hold a shallow, hydrogen-like state. A state with no unpaired electron is spin-restricted. Each method has its own state of each charge, which is the lowest that it found, except that one with a spread carrier has to be 0.7 eV lower to count, and one with a carrier trapped elsewhere 0.5 eV. Charges that weren't tried can be lower, as the film itself can trap further carriers. A bond is any contact within 0.45 Å of the covalent radii's sum that no third atom bridges at over 80°. Formation energies have the Fermi level at the method's own valence edge, and exchange atoms with F₂ molecules and O₂ molecules. They leave out what the glass itself gained, where undoing the defect shows a gain.", "charges_tried": ["+1", "0", "−1"], "sites": 6, "levels": [{"charges": "+1/0", "above_valence_edge_in_hse06_ev": {"mean": 3.7, "standard_deviation": 0.27, "sites": 6}, "below_conduction_edge_in_hse06_ev": {"mean": 0.68, "standard_deviation": 0.19, "sites": 6}, "above_valence_edge_by_site_in_hse06_ev": [3.89, 3.24, 3.51, 3.82, 3.93, 3.84], "above_valence_edge_where_all_carriers_are_on_or_beside_the_defect_in_hse06_ev": {"mean": 3.75, "standard_deviation": 0.22, "sites": 3}, "above_valence_edge_in_r2scan_ev": {"mean": 3.1, "standard_deviation": 0.39, "sites": 6}, "notes_on_hse06": ["At 3 of the 6 sites a carrier lies mainly on the film's atoms beyond the defect's first neighbours at charge 0, in a trap that the film has anyway or that the defect made.", "At 3 of the 6 sites the spin changes on the atoms beside the F, and hardly on the F itself."]}, {"charges": "0/−1", "above_valence_edge_in_hse06_ev": {"mean": 3.37, "standard_deviation": 0.67, "sites": 6}, "below_conduction_edge_in_hse06_ev": {"mean": 1.01, "standard_deviation": 0.79, "sites": 6}, "above_valence_edge_by_site_in_hse06_ev": [2.37, 3.87, 3.55, 2.73, 3.66, 4.07], "above_valence_edge_where_all_carriers_are_on_or_beside_the_defect_in_hse06_ev": {"mean": 3.31, "standard_deviation": 0.51, "sites": 3}, "above_valence_edge_in_r2scan_ev": {"mean": 2.64, "standard_deviation": 0.63, "sites": 6}, "notes_on_hse06": ["At 3 of the 6 sites the spin changes on the atoms beside the F, and hardly on the F itself.", "At 2 of the 6 sites a carrier lies mainly on the film's atoms beyond the defect's first neighbours at charge 0 and −1, in a trap that the film has anyway or that the defect made.", "At 1 of the 6 sites a carrier lies mainly on the film's atoms beyond the defect's first neighbours at charge 0, in a trap that the film has anyway or that the defect made."]}, {"charges": "+1/−1", "above_valence_edge_in_hse06_ev": {"mean": 3.54, "standard_deviation": 0.31, "sites": 6}, "below_conduction_edge_in_hse06_ev": {"mean": 0.85, "standard_deviation": 0.4, "sites": 6}, "above_valence_edge_by_site_in_hse06_ev": [3.13, 3.55, 3.53, 3.27, 3.79, 3.95], "above_valence_edge_where_all_carriers_are_on_or_beside_the_defect_in_hse06_ev": {"mean": 3.54, "standard_deviation": 0.21, "sites": 4}, "above_valence_edge_in_r2scan_ev": {"mean": 2.87, "standard_deviation": 0.3, "sites": 6}, "notes_on_hse06": ["At 2 of the 6 sites a carrier lies mainly on the film's atoms beyond the defect's first neighbours at charge −1, in a trap that the film has anyway or that the defect made."]}], "vertical_levels": [{"from_charge": "0", "to_charge": "+1", "above_valence_edge_in_hse06_ev": {"mean": 2.29, "standard_deviation": 0.57, "sites": 3}, "below_conduction_edge_in_hse06_ev": {"mean": 2.12, "standard_deviation": 0.48, "sites": 3}, "above_valence_edge_by_site_in_hse06_ev": [null, null, 2.52, 1.64, 2.72, null], "notes_on_hse06": ["At 3 of the 6 sites there is no value, as a carrier lay away from the defect, the orbital nearest the gap wasn't the defect's, the changed state wasn't found on it, or a calculation failed. The mean leaves such sites out."]}, {"from_charge": "−1", "to_charge": "0", "above_valence_edge_in_hse06_ev": {"mean": 0.71, "standard_deviation": 0.52, "sites": 3}, "below_conduction_edge_in_hse06_ev": {"mean": 3.66, "standard_deviation": 0.42, "sites": 3}, "above_valence_edge_by_site_in_hse06_ev": [null, 0.12, null, 1.1, 0.91, null], "notes_on_hse06": ["At 3 of the 6 sites there is no value, as a carrier lay away from the defect, the orbital nearest the gap wasn't the defect's, the changed state wasn't found on it, or a calculation failed. The mean leaves such sites out."]}], "u_by_charge_in_hse06_ev": {"0": {"mean": -0.44, "standard_deviation": 0.58, "sites": 3}}, "states_in_hse06": [{"charge": "+1", "sites_where_it_is_the_lowest_of_the_charges_tried_somewhere_in_the_gap": 6, "sites_by_unpaired_electrons": {"0": 6}, "bonds_of_the_added_F": {"Hf": {"mean_number": 1.0, "mean_length_angstrom": 2.19}, "Si": {"mean_number": 0.8, "mean_length_angstrom": 1.65}}, "formation_energy_in_hse06_ev": {"mean": -2.2, "standard_deviation": 0.34, "sites": 6}, "formation_energy_in_r2scan_ev": {"mean": -1.55, "standard_deviation": 0.36, "sites": 6}}, {"charge": "0", "sites_by_where_its_carriers_lie": {"some trapped elsewhere in the film": 3, "on or beside the defect": 3}, "sites_where_it_is_the_lowest_of_the_charges_tried_somewhere_in_the_gap": 3, "sites_by_unpaired_electrons": {"1": 6}, "sites_by_element_with_most_spin": {"Hf": 6}, "the_guests_spin_and_bonds_are_of": "the 3 of these sites with no carrier elsewhere", "spin_on_the_added_F_where_the_state_has_unpaired_electrons": {"mean": 0.02, "standard_deviation": 0.03, "sites": 3}, "bonds_of_the_added_F": {"Si": {"mean_number": 1.0, "mean_length_angstrom": 1.71}, "Hf": {"mean_number": 1.0, "mean_length_angstrom": 2.22}}, "formation_energy_in_hse06_ev": {"mean": 1.51, "standard_deviation": 0.43, "sites": 6}, "formation_energy_in_r2scan_ev": {"mean": 1.54, "standard_deviation": 0.52, "sites": 6}}, {"charge": "−1", "sites_by_where_its_carriers_lie": {"on or beside the defect": 4, "some trapped elsewhere in the film": 2}, "sites_where_it_is_the_lowest_of_the_charges_tried_somewhere_in_the_gap": 6, "sites_by_unpaired_electrons": {"0": 6}, "the_guests_spin_and_bonds_are_of": "the 4 of these sites with no carrier elsewhere", "bonds_of_the_added_F": {"Hf": {"mean_number": 1.5, "mean_length_angstrom": 2.39}, "Si": {"mean_number": 0.8, "mean_length_angstrom": 1.75}}, "formation_energy_in_hse06_ev": {"mean": 4.88, "standard_deviation": 0.34, "sites": 6}, "formation_energy_in_r2scan_ev": {"mean": 4.19, "standard_deviation": 0.35, "sites": 6}}], "film": {"cells": 6, "atoms_in_a_cell": {"Hf": 20, "N": 20, "O": 50, "Si": 20}, "atoms_of_all_its_cells_by_number_of_bonds_in_r2scan": {"Hf": {"4": 2, "5": 24, "6": 61, "7": 29, "8": 3, "9": 1}, "N": {"3": 69, "4": 50, "5": 1}, "O": {"2": 114, "3": 172, "4": 14}, "Si": {"4": 116, "5": 4}}, "density_in_r2scan_rvv10_g_per_cm3": 6.23, "static_dielectric_constant_in_r2scan": 11.96, "electronic_dielectric_constant_in_r2scan": 3.82, "gap_in_hse06_ev": 4.39, "gap_in_r2scan_ev": 3.43, "cells_found_to_trap_one_hole_stably_with_nothing_added_in_hse06": "6 of 6", "level_of_that_hole_above_valence_edge_in_hse06_ev": {"mean": 0.72, "standard_deviation": 0.17, "sites": 6}, "cells_found_to_trap_one_electron_stably_with_nothing_added_in_hse06": "6 of 6", "level_of_that_electron_above_valence_edge_in_hse06_ev": {"mean": 3.81, "standard_deviation": 0.25, "sites": 6}}, "run_times": ["a batch of r²SCAN relaxations in our DFT code, 88 runs (110 atoms): 11 to 971 s each on 16 vCPUs (AMD EPYC, Intel Xeon).", "a batch of HSE06 relaxations in our DFT code, 35 runs (2 to 110 atoms): 12 to 1,088 s each on 16 vCPUs (AMD EPYC).", "a batch of HSE06 single points in our DFT code, 4 runs (110 atoms): 47 to 115 s each on 16 vCPUs (AMD EPYC)."]}